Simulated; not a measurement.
{"formula": "Cs2NaAlF6", "space_group": "R-3m", "property": "band gap under pressure", "method": {"name": "r²SCAN, from cells of slightly less and more volume with the shape and atoms relaxed, at 0 K", "program": "dft", "known_error": "In our tests of r²SCAN on nine mostly stiff crystals without moments, the gap's dE/d ln V was on average 1.0 eV from the measured one and its dE/dP 7 meV per GPa, though a soft crystal's error per GPa can be many times that."}, "notes": ["The remaining notes are on the crystal's structure and ground state.", "The gap of a halide in r²SCAN is typically 25 to 35% too narrow, by our tests."], "caution": "The crystal's structure or ground state is in some doubt; see the notes after the results.", "values": {"gap_slope_with_pressure_meV_per_GPa": 179, "gap_slope_with_log_volume_eV": -7.42, "least_direct_gap_slope_with_log_volume_eV": -7.79, "hydrostatic_bulk_modulus_GPa": 41.4}, "structure": {"cell": {"a": 6.168, "c": 29.746}, "sites": [["Cs", "6c", 0, 0, 0.128], ["Cs", "6c", 0, 0, 0.2808], ["Na", "6c", 0, 0, 0.402], ["Al", "3a", 0, 0, 0], ["Al", "3b", 0, 0, 0.5], ["F", "18h", 0.1368, 0.8632, 0.4635], ["F", "18h", 0.1411, 0.8589, 0.035]], "relaxed_in": "r²SCAN", "starting_structure": "a measured one from the Crystallography Open Database"}, "ground_state": {"method": "r²SCAN", "program": "dft", "energy_above_hull_meV_per_atom": 0, "band_gap_eV": 7.97, "magnetic_order": "none"}, "notes_on_the_results": {"notes": ["With 2% less and more volume (steps of 0.02 in ln V), and the shape and atoms relaxed, the pressure changes by +0.87 and −0.78 GPa, which is a bulk modulus of 41.4 GPa. Each 1% of volume changes a by 0.34% and c by 0.32%.", "The r²SCAN gap changes by +150 meV when squeezed and by −147 meV when stretched, so dE/d ln V is −7.42 eV and dE/dP is 179.3 meV per GPa.", "The least direct gap changes by +158 meV when squeezed and by −153 meV when stretched, so its dE/d ln V is −7.79 eV and its dE/dP is 188.3 meV per GPa.", "The remaining notes are on the crystal's structure and ground state.", "Learned potentials relaxed some other structures of this formula and put them higher, and DFT didn't calculate them, so one may still be lower."]}, "run_times": {"this_property": ["r²SCAN relaxation in a fixed cell, 5 runs (20 atoms, 108 k-points): from 7 s (1 step) to 17 s (4 steps) on 16 vCPUs (AMD EPYC), summing to 60 s.", "r²SCAN single point with band energies, 3 runs (20 atoms, 32 k-points): from 13 s (bands at 21 k-points) to 18 s (bands at 22 k-points) on 4 vCPUs (AMD EPYC), summing to 48 s.", "Together these used 19 vCPU-minutes."]}}